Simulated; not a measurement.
{"step": "TiCl* → Ti* + Cl*", "face": "C49-TiSi₂(021)", "about": "Part of a network of reactions for the thermal atomic layer deposition of TiSi2 on itself. The slab was cut from the crystal at rev-vdW-DF2's lattice (a = 3.537, b = 13.585, c = 3.572 Å), and is 8.6 Å thick, with its lowest 56% of atoms held and Si outermost. In rev-vdW-DF2 it had the lowest surface energy, by only 0.1%, of 34 endings of 9 low-index faces that aren't polar, each in its smallest cell, at chemical potentials midway between those of the film's equilibria with its two neighbouring solids. In rev-vdW-DF2's tests of this slab with Cl, CO and an adatom, a finer k-mesh than the energies' moved an energy of adsorption by up to 0.010 eV (0.7%), a wider cell (where the site was the same) by 0.01 eV (0.8%), and more held layers by 0.04 eV (3.3%), where the percentages are of those energies' mean size. By rev-vdW-DF2's static energies this ending would take up more Si even at the film's Si-poor limit, so a lone fragment here binds to a face that would probably be partly covered. The solid TiSi2 of a cycle's reactions is the usual form, against which this one's static energy is -0.015 eV an atom in rev-vdW-DF2. The film is taken to be this form of the crystal, though it may grow in another, or be amorphous.", "method": "Plane-wave PAW DFT in our DFT code. rev-vdW-DF2 made the structures and vibrations, from starts that learned potentials proposed, and r²SCAN+rVV10, optB88-vdW and RPBE are single points on those structures. optB88-vdW is close kin to rev-vdW-DF2, so their agreement shows little, and RPBE has no dispersion, so it binds large fragments too weakly. A star marks what is adsorbed. Each fragment is alone in its cell on a clean face, where a film that grows is crowded and rough. Energies are electronic, with no zero-point energy unless they say so. The slab is Ti30Si60, with its lowest 50 atoms held, in a cell of 1.36 nm² by 25 Å, with a dipole correction. Its k-mesh is 2×2 shifted for structures and 3×3 for energies, which are extrapolated from a Gaussian smearing of 0.2 eV. Each energy had a search for lower electronic states. rev-vdW-DF2's also tested for a magnet, and the other methods have spin only where it found one. Wavenumbers are with the slab held still, so by the reduced mass the stretch of a bond to one of its atoms is too low, by up to about half where that atom is much the lighter. Reactants and products are each at their lowest found, and apart, from runs that aren't among those timed here. Atoms count as bonded within 1.22 times the sum of their covalent radii plus 0.1 Å, and hollows of different stacking aren't told apart.", "search": "The learned potential PET-MAD began 18 scans and 40 guesses with the bonds half made, and refined the lowest, which it also tried at 24 other places. Another learned potential climbed from 32 copies of the lowest tops. DFT tried 3 of the lowest paths, and a lower one may exist. Moves between sites and conformers are taken to be faster than the step. One calculator jumped between all these structures, which is the likely cause of any warning on its trajectory's energy.", "known_errors": ["Against 15 barriers of small molecules on Ru, Rh, Ir and NiAl, derived from measurements (three are those of functionals that match molecular beams, one of them RPBE), the mean absolute error was 0.41 eV (46% of the mean size) in rev-vdW-DF2, 0.50 (55%) in r²SCAN+rVV10, 0.35 (39%) in optB88-vdW and 0.16 (18%) in RPBE. On average rev-vdW-DF2 put the 7 from the gas 0.56 eV (77%) too low, the 5 splittings on the surface 0.29 eV (31%) too low and the 3 recombinations 0.28 eV (22%) too high. In rev-vdW-DF2, 29 differences between them of over 0.2 eV (0.87 on average) were 58% off, and 86% had the right sign. So rev-vdW-DF2 missed our pass mark (0.2 eV and 25%, with differences under 50% off and 85% right in sign). RPBE met it. Trends between faces are barely tested. No measured case had a halogen, a precursor or a large ligand, or was on Mo or a silicide.", "In all 26 whole reactions that were checked against tabulated enthalpies (of metal halides, carbonyls and RuO₄), all four methods put the way from the gaseous precursor to the film too far uphill, by a mean 1.6 to 1.9 eV a molecule (47% to 57% of the mean size). Their spread doesn't show this error, and how it's shared among the steps is unknown.", "A random 162 steps were searched again on PET-MAD alone, about three times as hard and from another seed. In rev-vdW-DF2 its top was over 0.1 eV lower (about 14% of a typical barrier) in 24, and that much higher in 11. Only 10 of the lower ones were converged saddles that lead to the products, and those were at most 0.5 eV lower.", "As a test of the program alone, VASP made r²SCAN+rVV10 single points on the same structures for 1099 steps of smaller fragments without spin. Its barriers differed from our DFT code's by a mean 0.004 eV (0.6% of their mean size), and by at most 0.03."], "outcome": "The top is a saddle that was converged on DFT's forces, with a negative curvature along its mode. DFT relaxations from its two sides gave the structures before and after it. Those could stop at 0.05 eV/Å, so either may be a shelf and no true minimum.", "top_above_the_reactants_eV": {"rev-vdW-DF2": 1.21, "r²SCAN+rVV10": 1.35, "optB88-vdW": 1.2, "RPBE": 1.53, "range": "0.33 eV, 25% of their mean size (0.15 eV without RPBE)"}, "reaction_energy_eV": {"rev-vdW-DF2": 0.67, "r²SCAN+rVV10": 0.66, "optB88-vdW": 0.74, "RPBE": 0.89, "range": "0.23 eV, 31% of their mean size (0.08 eV without RPBE)", "signs": "agree"}, "rates": {"about": "By transition-state theory, at kT/h over the highest in free energy of the top and the two sides, with no tunnelling, diffusion or count of equivalent paths. Where two fragments meet, a constant is per site, and is to be multiplied by both coverages. The adsorbate's atoms vibrate harmonically on a rigid slab, with imaginary modes and those under 50 cm⁻¹ raised to that, which understates the entropy of what is loosely bound.", "°C": [200, 300, 400], "forward": {"rev-vdW-DF2_zero_point_change_to_the_top_eV": -0.01, "rev-vdW-DF2_prefactor_over_the_top_at_300_°C_per_s": "8.4e+11", "log10_rate_constant_per_s": {"rev-vdW-DF2": [-0.9, 1.4, 2.9], "r²SCAN+rVV10": [-2.4, 0.1, 1.9], "optB88-vdW": [-0.8, 1.4, 3.0], "RPBE": [-4.3, -1.5, 0.5], "range": [3.5, 2.9, 2.5], "range_without_RPBE": [1.6, 1.3, 1.1]}}, "backward": {"rev-vdW-DF2_zero_point_change_to_the_top_eV": -0.01, "rev-vdW-DF2_prefactor_over_the_top_at_300_°C_per_s": "4.4e+12", "log10_rate_constant_per_s": {"rev-vdW-DF2": [7.0, 8.0, 8.7], "r²SCAN+rVV10": [5.4, 6.7, 7.6], "optB88-vdW": [7.9, 8.7, 9.3], "RPBE": [5.9, 7.1, 7.9], "range": [2.5, 2.0, 1.7], "range_without_RPBE": [2.5, 2.0, 1.7]}}}, "in_rev-vdW-DF2": {"apart": {"TiCl*": "Ti to 4 Si and 2 Ti", "Ti*": "Ti to 4 Si and 2 Ti", "Cl*": "Cl to 1 Si and 1 Ti"}, "along_the_path": {"before": {"eV_against_the_top_on_the_structures_mesh": -1.16, "parting_Ti1–Cl2_Å": 2.22, "bonded": "Ti to 4 Si and 2 Ti"}, "top": {"eV_against_the_top_on_the_structures_mesh": 0.0, "parting_Ti1–Cl2_Å": 2.95, "bonded": "Ti to 4 Si and 2 Ti; Cl to 1 Ti"}, "after": {"eV_against_the_top_on_the_structures_mesh": -0.25, "parting_Ti1–Cl2_Å": 3.83, "bonded": "Ti to 4 Si and 2 Ti; Cl to 1 Si and 2 Ti"}}, "at_the_top": {"bonds_to_the_slab_Å": {"Ti1–Si(s)": [2.45, 2.54, 2.56, 2.89], "Ti1–Ti(s)": [2.6, 2.9], "Cl2–Ti(s)": [2.44]}, "own_bonds_Å": {"Ti1–Cl2": 2.95}, "bader_charge_e": 0.33, "bader_charges_e": {"Ti1": 1.01, "Cl2": -0.68}, "work_function_eV": {"clean": 4.95, "with_it": 4.64}, "d_band_centre_of_the_bonded_atoms_when_clean_eV": 1.01, "largest_move_of_a_slab_atom_Å": 1.08, "wavenumbers_cm-1": "94i 123 169 198 219 240", "structure_Å": "Ti1 0.00 0.00 0.55; Cl2 -1.26 2.61 1.10; Si(s) -0.21 -0.58 -1.94; Ti(s) -0.38 1.98 -1.09; Ti(s) 2.36 -0.37 -1.10; Si(s) -2.30 -0.11 -0.29; Si(s) 0.64 -2.32 -0.25; Si(s) 2.02 1.99 0.01"}}, "notes_on_the_results": {"doubts": ["The top moves an atom of the slab by 1.08 Å, so it doesn't simply lie on the face as that was cut."]}, "run_times": ["a search for a fragment's poses with the learned potential PET-MAD (92 atoms): 155 s on 16 vCPUs (AMD EPYC).", "a search for a step's saddles with the learned potential PET-MAD (92 atoms): 699 s on 16 vCPUs (Intel Xeon).", "rev-vdW-DF2 search for a saddle and its ends in our DFT code, with the learned potential PET-MAD choosing the steps, 2 runs (92 atoms): 479 to 528 s each on 16 vCPUs (AMD EPYC).", "rev-vdW-DF2 relaxation of a slab in our DFT code (90 atoms): 52 s on 16 vCPUs (Intel Xeon).", "rev-vdW-DF2 single point on a slab in our DFT code, with a search for lower electronic states, 3 runs (90 to 92 atoms): 31 to 305 s each on 16 vCPUs (AMD EPYC, Intel Xeon).", "r²SCAN+rVV10 single point on a slab in our DFT code, with a search for lower electronic states, 2 runs (90 to 92 atoms): 119 to 142 s each on 16 vCPUs (AMD EPYC).", "optB88-vdW single point on a slab in our DFT code, with a search for lower electronic states, 2 runs (90 to 92 atoms): 33 to 158 s each on 16 vCPUs (AMD EPYC, Intel Xeon).", "RPBE single point on a slab in our DFT code, with a search for lower electronic states, 2 runs (90 to 92 atoms): 44 to 66 s each on 16 vCPUs (AMD EPYC, Intel Xeon).", "searches for saddles and their ends with a learned potential, and not DFT (92 atoms): 17 s on one shared H100.", "rev-vdW-DF2 force constants of an adsorbate by finite differences in our DFT code (92 atoms): 177 s on 16 vCPUs (AMD EPYC)."]}